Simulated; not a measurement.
{"material": "amorphous SiO₂/largely crystalline HfO₂ with an oxide layer of 75% Ta and 25% Al", "family": "dipole layers between amorphous silica and largely crystalline hafnia", "design": {"dopant": "Al", "codopant": "Ta", "share": 75}, "added_cations_1e14_per_cm2": {"Al": 1.81, "Ta": 5.44}, "method": "Learned potentials made this structure. NEP89 quenched the two films, and PET-MAD relaxed them, and then, with every mass set to 25 u, melted the middle of the stack at 5000 K, held it at 3200 K for 4.5 ps, cooled it to 1400 K in 9 ps and then to 100 K, and relaxed it. r²SCAN at 500 eV (PAW, Γ point, dipole correction) then relaxed it for up to 12 steps, towards 0.12 eV/Å. Atoms tagged 0 stayed where the potentials put them, and those tagged 2 moved as one body. The undoped stacks' and crystalline oxides' values were calculated beforehand in the DFT code, with the same PAW files. A threshold shift is the vacuum step of a blank, which is the same stack with a layer of HfO₂, less this stack's.", "check_against_measurements": "This method missed its check: for six elements, differences between mean shifts were 0.32 V off, where 0.25 was allowed and predicting no change gives 0.44. That supports a large change's direction, and not its size. The other quantities are unchecked. Measured with Al alone, in other stacks: +40 mV for each 10¹⁴/cm² (Suarez-Segovia et al., IEEE Electron Device Letters), and +0.12 V for 0.56 nm of its oxide (Zheng et al., IEEE Transactions on Electron Devices, 2022).", "limits": "There is no silicon channel, gate metal or fixed charge, and the layer was put at the interface by hand. The potentials have no explicit long-range electrostatics. PET-MAD's energies favour large dipoles more than r²SCAN's do, so it probably exaggerates differences between layers. The slab's free faces can set its gap. The melt's height is fixed by an assumed volume for each oxide, which the added thickness mostly repeats.", "note": "This is one small glass. Its step scatters from glass to glass by 0.6 to 1.2 V, depending on the layer, so only the mean of many is a prediction. A state's shares are as the DFT code divides it among the atoms, and another division would give other shares.", "zero_of_the_shifts": "The blank only adds HfO₂ to HfO₂, which should shift nothing, yet its vacuum step lies 0.26 ± 0.05 V from that of the stack with no layer, for an unknown cause. So the zero of these shifts is unsure by about that much, and those from the blank were mostly more negative than the measured ones.", "threshold_shift_of_all_cells_V": {"mean": 0.017, "standard_error": 0.079, "cells": 126, "mean_from_the_stack_with_no_layer": 0.278}, "r2SCAN": {"vacuum_step_hafnia_less_silica_eV": -1.19, "slab_gap_eV": 3.71, "highest_filled_state_shares": {"O": 0.95, "Si": 0.0, "Hf": 0.05, "Ta": 0.0, "Al": 0.0}, "lowest_empty_state_shares": {"O": 0.35, "Si": 0.01, "Hf": 0.05, "Ta": 0.59, "Al": 0.0}, "threshold_shift_V": -0.225, "largest_force_left_eV_per_angstrom": 0.099, "dopants": {"Al": {"effective_coordination_number": 4.34, "oxygen_bond_angstrom": 1.826, "share_of_its_oxygens_on_Si": 0.12, "share_of_its_oxygens_on_Hf": 1.0}, "Ta": {"effective_coordination_number": 5.06, "oxygen_bond_angstrom": 1.934, "share_of_its_oxygens_on_Si": 0.24, "share_of_its_oxygens_on_Hf": 0.56}}, "Si_O_Si_bridges": 43, "oxygens_on_one_Si": 10, "O_O_bonds": 0}, "structure_from_the_learned_potentials": {"cell_angstrom": [10.5, 10.5, 29.0], "elements": "O O O O O Si Si O Si Si Si O Si Si O O O Si O Si Si O O Si Si Si O O O O O Si O O O O O O O O Si O O O Si O O O O O O O O Si O O O Si Si O Si Si Si O Si O Si O O O O O Hf O O O Hf O Hf O O O O O O O Hf O O O Hf Hf O O O O Hf O O O O O O Hf Hf O Hf O Hf O O Hf O O Hf Hf O O Hf O Hf O Hf O Hf O Hf O O Hf O Hf O O Hf O O O O O O O Hf Hf O O Ta Ta O O O Ta Ta O O Al O O O O Ta Al O O O O O O Ta O", "tags": "10101100000011110010110100110001001100111010000101011100101101001011011021122222121211221221222121211111111222211122211221121112221212122121121111111111111111111111111111", "positions_angstrom": [[0.767, 7.699, 11.487], [6.463, 9.793, 5.037], [0.078, 5.76, 13.408], [7.145, 3.904, 5.418], [7.356, 4.942, 11.886], [9.19, 0.814, 8.771], [5.062, 9.721, 5.875], [4.737, 3.018, 5.961], [2.286, 0.317, 5.955], [1.471, 7.931, 7.224], [6.609, 5.971, 8.31], [3.157, 4.156, 7.691], [3.277, 6.251, 11.04], [1.142, 6.836, 12.863], [1.243, 8.122, 8.835], [10.261, 10.484, 13.77], [5.326, 6.929, 7.936], [5.747, 4.28, 6.153], [4.782, 5.776, 11.239], [3.699, 2.698, 7.151], [1.721, 8.408, 10.349], [5.32, 3.304, 10.811], [3.79, 0.089, 5.319], [5.734, 4.578, 11.789], [8.681, 3.822, 5.986], [6.807, 9.943, 8.304], [9.373, 9.935, 9.711], [3.222, 7.813, 10.618], [4.597, 8.189, 5.765], [6.177, 4.528, 7.704], [0.676, 4.201, 8.33], [4.226, 2.389, 9.96], [8.748, 3.639, 7.606], [8.982, 10.395, 5.098], [2.49, 5.998, 12.433], [6.82, 5.958, 9.836], [1.889, 9.407, 6.666], [8.011, 6.479, 7.59], [9.703, 2.186, 9.513], [7.556, 0.88, 8.59], [2.179, 4.253, 8.973], [4.516, 2.015, 8.37], [5.363, 4.51, 13.385], [9.978, 0.842, 7.314], [9.97, 1.032, 5.698], [5.452, 10.163, 7.414], [8.366, 7.775, 5.275], [2.714, 3.052, 9.956], [2.732, 6.909, 6.972], [1.872, 10.003, 10.62], [0.962, 0.732, 5.091], [3.555, 9.819, 12.702], [4.088, 1.006, 10.782], [2.901, 0.287, 11.597], [9.45, 2.54, 5.339], [2.49, 1.681, 6.828], [8.649, 7.35, 10.809], [7.912, 9.303, 5.616], [8.311, 8.946, 10.542], [6.898, 9.085, 9.691], [9.066, 6.73, 6.33], [8.148, 5.786, 10.718], [4.341, 6.862, 6.626], [4.889, 5.607, 5.721], [5.978, 9.673, 15.924], [9.337, 5.275, 5.648], [9.712, 3.709, 8.9], [8.17, 9.553, 12.053], [0.046, 7.358, 6.66], [2.434, 5.577, 9.824], [9.238, 4.807, 10.015], [7.828, 9.237, 7.25], [9.559, 9.416, 22.423], [6.172, 5.861, 16.606], [3.825, 5.044, 15.617], [0.172, 0.667, 22.143], [6.89, 7.666, 23.514], [5.739, 2.416, 23.953], [4.3, 2.414, 22.434], [2.931, 9.408, 23.896], [8.84, 8.431, 15.07], [0.487, 5.917, 23.959], [8.143, 1.085, 14.687], [5.74, 5.92, 23.953], [3.99, 2.43, 20.09], [9.095, 2.384, 20.208], [6.891, 4.167, 23.519], [2.93, 5.911, 23.907], [4.12, 9.477, 20.395], [0.172, 4.165, 22.146], [9.556, 2.417, 22.426], [2.61, 7.67, 19.685], [2.894, 0.665, 21.948], [5.419, 4.164, 22.137], [2.931, 2.407, 23.912], [6.56, 0.423, 16.761], [9.558, 5.917, 22.422], [1.711, 2.99, 15.087], [0.487, 2.414, 23.963], [6.366, 1.301, 19.446], [4.116, 0.267, 18.281], [6.79, 2.962, 16.851], [6.886, 9.212, 19.388], [5.26, 2.412, 18.3], [0.369, 5.929, 18.038], [9.316, 9.416, 20.302], [10.383, 4.377, 14.858], [5.421, 7.663, 22.128], [4.302, 5.913, 22.433], [2.897, 7.652, 21.947], [8.178, 2.42, 23.891], [8.331, 7.736, 19.732], [4.443, 7.754, 18.538], [9.352, 6.006, 20.317], [1.639, 7.662, 23.532], [1.638, 4.162, 23.539], [8.147, 4.166, 21.934], [6.58, 8.36, 16.654], [5.304, 5.855, 18.596], [8.147, 0.671, 21.934], [6.888, 0.667, 23.516], [3.948, 4.291, 18.136], [2.595, 0.578, 19.806], [8.178, 9.417, 23.884], [2.656, 4.085, 19.875], [1.362, 2.345, 20.109], [8.061, 0.497, 19.839], [2.895, 4.154, 21.955], [0.488, 9.414, 23.96], [4.304, 9.413, 22.425], [1.66, 1.028, 17.9], [1.64, 0.662, 23.534], [1.495, 5.797, 19.808], [0.175, 7.667, 22.138], [8.133, 4.374, 19.839], [5.739, 9.416, 23.946], [8.179, 5.92, 23.886], [1.641, 9.385, 19.901], [8.149, 7.664, 21.931], [9.04, 7.167, 17.84], [4.047, 5.78, 20.266], [5.417, 0.666, 22.132], [0.073, 2.362, 18.499], [3.128, 8.994, 14.378], [7.072, 6.602, 14.366], [1.149, 5.251, 16.195], [2.705, 3.881, 16.468], [5.357, 5.879, 14.749], [9.77, 2.688, 16.302], [6.929, 6.28, 19.622], [3.796, 2.246, 16.637], [0.949, 1.434, 13.97], [7.927, 6.988, 16.056], [4.327, 9.788, 15.932], [1.546, 7.919, 14.002], [5.155, 9.373, 18.99], [6.29, 3.989, 19.136], [10.23, 2.779, 13.579], [8.988, 5.441, 15.833], [1.595, 7.439, 17.959], [8.4, 9.849, 13.907], [3.069, 0.593, 16.757], [2.007, 1.383, 12.439], [8.984, 0.968, 18.041], [6.516, 9.652, 14.386], [4.411, 7.407, 14.385], [9.54, 4.198, 18.456], [1.53, 3.839, 18.079], [8.082, 1.747, 16.456], [2.14, 0.259, 15.192]]}, "structure_after_r2SCAN": {"cell_angstrom": [10.5, 10.5, 29.0], "elements": "O O O O O Si Si O Si Si Si O Si Si O O O Si O Si Si O O Si Si Si O O O O O Si O O O O O O O O Si O O O Si O O O O O O O O Si O O O Si Si O Si Si Si O Si O Si O O O O O Hf O O O Hf O Hf O O O O O O O Hf O O O Hf Hf O O O O Hf O O O O O O Hf Hf O Hf O Hf O O Hf O O Hf Hf O O Hf O Hf O Hf O Hf O Hf O O Hf O Hf O O Hf O O O O O O O Hf Hf O O Ta Ta O O O Ta Ta O O Al O O O O Ta Al O O O O O O Ta O", "tags": "10101100000011110010110100110001001100111010000101011100101101001011011021122222121211221221222121211111111222211122211221121112221212122121121111111111111111111111111111", "positions_angstrom": [[0.749, 7.843, 11.439], [6.463, 9.793, 5.037], [-0.031, 5.818, 13.202], [7.145, 3.904, 5.418], [7.346, 4.972, 11.894], [9.192, 0.81, 8.768], [5.062, 9.721, 5.875], [4.737, 3.018, 5.961], [2.286, 0.317, 5.955], [1.471, 7.931, 7.224], [6.609, 5.971, 8.31], [3.157, 4.156, 7.691], [3.256, 6.326, 10.988], [1.068, 6.915, 12.777], [1.204, 8.128, 8.81], [10.136, 10.602, 13.659], [5.326, 6.929, 7.936], [5.747, 4.28, 6.153], [4.76, 5.841, 11.201], [3.699, 2.698, 7.151], [1.712, 8.494, 10.288], [5.318, 3.36, 10.777], [3.79, 0.089, 5.319], [5.715, 4.641, 11.75], [8.681, 3.822, 5.986], [6.807, 9.943, 8.304], [9.374, 9.918, 9.682], [3.206, 7.881, 10.544], [4.597, 8.189, 5.765], [6.177, 4.528, 7.704], [0.676, 4.201, 8.33], [4.228, 2.424, 9.953], [8.748, 3.639, 7.606], [8.982, 10.395, 5.098], [2.44, 6.102, 12.371], [6.828, 5.931, 9.833], [1.889, 9.407, 6.666], [8.011, 6.479, 7.59], [9.707, 2.179, 9.512], [7.556, 0.878, 8.596], [2.177, 4.271, 8.966], [4.516, 2.015, 8.37], [5.305, 4.575, 13.334], [9.978, 0.842, 7.314], [9.97, 1.032, 5.698], [5.452, 10.163, 7.414], [8.366, 7.775, 5.275], [2.715, 3.08, 9.952], [2.732, 6.909, 6.972], [1.859, 10.104, 10.449], [0.962, 0.732, 5.091], [3.346, 9.848, 12.634], [4.084, 1.06, 10.805], [2.813, 0.368, 11.513], [9.45, 2.54, 5.339], [2.49, 1.681, 6.828], [8.659, 7.344, 10.778], [7.912, 9.303, 5.616], [8.304, 8.929, 10.498], [6.886, 9.053, 9.661], [9.066, 6.73, 6.33], [8.16, 5.78, 10.718], [4.341, 6.862, 6.626], [4.889, 5.607, 5.721], [5.824, 9.828, 15.771], [9.337, 5.275, 5.648], [9.716, 3.701, 8.898], [8.099, 9.572, 11.975], [0.046, 7.358, 6.66], [2.429, 5.614, 9.784], [9.24, 4.793, 10.015], [7.828, 9.237, 7.25], [9.33, 9.527, 22.248], [6.027, 6.023, 16.477], [3.687, 5.162, 15.48], [-0.057, 0.778, 21.969], [6.661, 7.777, 23.339], [5.51, 2.527, 23.778], [4.07, 2.525, 22.259], [2.702, 9.519, 23.721], [8.714, 8.591, 15.001], [0.258, 6.028, 23.784], [7.995, 1.24, 14.52], [5.51, 6.031, 23.778], [3.788, 2.551, 19.902], [8.891, 2.5, 20.039], [6.662, 4.278, 23.344], [2.701, 6.022, 23.732], [3.9, 9.574, 20.215], [-0.057, 4.276, 21.972], [9.327, 2.528, 22.251], [2.398, 7.782, 19.511], [2.665, 0.776, 21.773], [5.19, 4.275, 21.962], [2.702, 2.518, 23.737], [6.37, 0.603, 16.604], [9.329, 6.028, 22.247], [1.572, 3.107, 14.914], [0.258, 2.525, 23.788], [6.163, 1.42, 19.28], [3.916, 0.371, 18.122], [6.621, 3.137, 16.656], [6.666, 9.332, 19.226], [5.084, 2.53, 18.128], [0.17, 6.05, 17.852], [9.094, 9.532, 20.13], [10.229, 4.485, 14.701], [5.192, 7.774, 21.953], [4.073, 6.024, 22.258], [2.668, 7.763, 21.773], [7.949, 2.531, 23.716], [8.11, 7.855, 19.583], [4.232, 7.861, 18.352], [9.14, 6.123, 20.146], [1.41, 7.773, 23.358], [1.408, 4.272, 23.364], [7.918, 4.277, 21.759], [6.433, 8.527, 16.517], [5.099, 5.968, 18.449], [7.918, 0.782, 21.759], [6.659, 0.778, 23.342], [3.747, 4.421, 17.973], [2.388, 0.683, 19.639], [7.949, 9.528, 23.709], [2.446, 4.192, 19.704], [1.154, 2.467, 19.948], [7.856, 0.617, 19.663], [2.666, 4.265, 21.78], [0.259, 9.525, 23.785], [4.075, 9.524, 22.25], [1.466, 1.142, 17.74], [1.41, 0.773, 23.36], [1.283, 5.907, 19.615], [-0.054, 7.778, 21.964], [7.933, 4.497, 19.669], [5.51, 9.527, 23.772], [7.95, 6.031, 23.711], [1.428, 9.495, 19.733], [7.92, 7.775, 21.756], [8.845, 7.285, 17.697], [3.833, 5.903, 20.096], [5.188, 0.777, 21.957], [-0.124, 2.485, 18.334], [2.934, 9.073, 14.326], [6.918, 6.773, 14.235], [1.002, 5.373, 16.018], [2.537, 4.012, 16.313], [5.222, 6.011, 14.629], [9.618, 2.828, 16.137], [6.72, 6.391, 19.467], [3.617, 2.361, 16.49], [0.813, 1.556, 13.816], [7.774, 7.14, 15.932], [4.176, 9.916, 15.794], [1.388, 7.933, 13.995], [4.939, 9.472, 18.815], [6.086, 4.107, 18.964], [10.09, 2.888, 13.407], [8.866, 5.608, 15.651], [1.381, 7.57, 17.781], [8.277, 9.97, 13.801], [2.883, 0.722, 16.614], [1.887, 1.476, 12.293], [8.783, 1.111, 17.864], [6.387, 9.8, 14.247], [4.27, 7.537, 14.28], [9.342, 4.321, 18.289], [1.338, 3.943, 17.902], [7.9, 1.908, 16.28], [1.974, 0.371, 15.066]]}, "run_times": ["melt and quench of 2 cells with the learned potential PET-MAD, 64 runs (170 atoms): 2,696 to 5,265 s each on 4 vCPUs (AMD EPYC, Intel Xeon).", "r²SCAN relaxation, 128 runs (170 atoms): 122 to 1,030 s each on 16 vCPUs (AMD EPYC, Intel Xeon).", "HSE06 single point, 4 runs (170 atoms): 577 to 1,175 s each on 16 vCPUs (Intel Xeon)."]}